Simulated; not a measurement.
{"formula": "Mg4Ta2O9", "space_group": "P-3c1", "property": "point defect", "of": {"defect": "interstitial Mg"}, "method": {"name": "HSE06 supercell at one k-point, with the atoms relaxed from where r²SCAN left them after a search in PBEsol, and corrected for its size, with r²SCAN's changes of energy in a larger supercell of 270 atoms", "program": "VASP 6.6.1, with our DFT code for the band gap and the permittivities, and pydefect 0.10.1 for the correction", "known_error": "This sort of defect wasn't checked systematically, but donors' levels deeper than 0.1 eV were 0.3 eV from measured ones on average, and anion vacancies' 0.5 eV; those tests had no larger supercell and no relaxation in the hybrid."}, "notes": ["Charges from +2 to −2 were calculated, in a supercell of 120 atoms whose images lie 10.3 Å apart. There, at one mean-value k-point, away from Γ, VASP relaxed 26 defect structures with PBEsol, and then, with r²SCAN, the best at each charge that the defect held. A relaxation stops, often at its first step in the second functional, once it is predicted to gain under 4 meV more in the first or 8 meV in the second, and that gain is counted. One that runs out of steps may have up to 50 meV left. The size correction (after Kumagai and Oba) uses a static permittivity of 11.4 to 12.9 by axis.", "A charge more negative than 0 would be unusual for this defect, and isn't counted.", "Each charge's spin was chosen at a k-point that splits degenerate levels, and in PBEsol unless another came close there, so a higher one may be the true one. Only its likeliest places were calculated, so a lower one may have been missed. Only the nearest neighbours are listed, so longer bonds may be left out.", "The remaining notes are on the crystal's structure and ground state.", "In a wide-gap oxide of Ti, V, Nb, Ta, Mo or W, the gap in r²SCAN is typically 0 to 15% below the measured edge of absorption, by our tests."], "caution": "Some of these results are doubtful; see the notes after them.", "values": {"host_band_gap_eV": 6.04, "stable_charges": [2, 1, 0], "further_charges_may_be_stable": true, "transition_levels": [{"charges": "+2/+1", "above_valence_band_eV": 5.09, "below_conduction_band_eV": 0.96}, {"charges": "+1/0", "above_valence_band_eV": 5.29, "below_conduction_band_eV": 0.76}], "capture_of_a_carrier": {"charge_before": 1, "captures": "hole", "zero_phonon_line_eV": 5.09, "relaxation_energy_eV": 1.27, "mean_phonon_energy_meV": 73, "huang_rhys_factor": 17.4, "classical_barrier_to_nonradiative_capture_eV": 2.85, "emission_peak_if_radiative_eV": 3.81, "emission_width_at_300_K_eV": 0.76}}, "structure": {"cell": {"a": 5.156, "c": 14.03}, "sites": [["Mg", "4d", "1/3", "2/3", 0.0162], ["Mg", "4d", "1/3", "2/3", 0.3094], ["Ta", "4c", 0, 0, 0.1426], ["O", "6f", 0.2885, 0, 0.25], ["O", "12g", 0.0287, 0.3467, 0.9153]], "relaxed_in": "r²SCAN", "starting_structure": "a measured one from the Crystallography Open Database"}, "ground_state": {"method": "r²SCAN", "program": "our DFT code", "energy_above_hull_meV_per_atom": 0, "magnetic_order": "none"}, "notes_on_the_results": {"notes": ["VASP then relaxed the perfect cell and five of the defect's structures in HSE06, on the same lattice. The perfect cell's atoms moved by up to 0.01 Å, which gained 0.09 eV, and the defect's structures were given the same moves beforehand. The valence-band top is the perfect cell's highest level, moved by r²SCAN's step from its k-point to the true top. The gap of 6.04 eV is HSE06's by our DFT code on r²SCAN's structure, plus the 0.09 eV by which relaxing widened it at the cell's k-point. These values leave out spin–orbit coupling, which narrows the ground state's gap by 0.06 eV.", "The study in r²SCAN has these doubts. At a charge of −1, but for the move of the conduction-band bottom to HSE06's, electrons are bound hardly more deeply than in the perfect crystal, if at all, and may lie on the host. So that charge isn't counted. Whether a charge more negative than 0 is stable isn't known, since that turns on an energy that this method can't give. The hybrid started only from its structures, so a level beside a charge of −1 isn't settled here either.", "With r²SCAN, VASP also relaxed the states that are stable or nearly so in a larger supercell, of 270 atoms whose images lie 15.5 Å apart, and corrected them likewise. That changed their energies by −0.12 eV at +2, −0.03 eV at +1, −0.02 eV at 0, −0.05 eV at −1 and +0.09 eV at −2. HSE06 wasn't run in that cell, and its energies at those charges are given the same changes. A still larger cell might move a level by up to as much again, either way.", "As the Fermi level rises through the gap, the defect's charge seems to go from +2 to +1, then 0, then −2. (+2/+1) lies 5.09 eV above the valence-band top and 0.96 eV below the conduction-band bottom. (+1/0) lies 5.29 eV above the valence-band top and 0.76 eV below the conduction-band bottom. (0/−2) isn't settled, and came out 5.45 eV above the valence-band top and 0.59 eV below the conduction-band bottom. It takes more than one electron at once, but there the charge −1 lies 0.07 eV higher, so near that a negative U isn't shown.", "Counting from the valence-band top, the study from r²SCAN's energies, in HSE06's gap of 5.95 eV on r²SCAN's structure, has (+2/+1) at 5.00 eV; (+1/0) at 5.23 eV; (0/−1) at 5.47 eV; (−1/−2) at 5.57 eV. Not all of that study's levels are settled.", "At a charge of +2, it has 6 O at 2.05 Å and 2 Mg at 2.40 to 2.49 Å. At a charge of +1, with one unpaired electron and 80% of the atoms' spin on two Ta, it has 6 O at 2.01 to 2.07 Å and 1 Mg at 2.41 Å. At a charge of 0, with two unpaired electrons and 80% of the atoms' spin on four Ta, it has 6 O at 2.02 to 2.07 Å and 2 Mg at 2.42 to 2.45 Å. At a charge of −2, it has 6 O at 2.06 Å and 2 Ta at 2.50 Å.", "The defect's own relaxation in HSE06 gained 0.01 eV at +2, 0.01 eV at +1, 0.03 eV at 0, 0.01 eV at −1 and 0.01 eV at −2.", "At a charge of +1 the defect can capture a hole from the valence-band top, which frees 5.09 eV. The atoms then move, by 2.4 amu^½ Å in mass-weighted distance, and give 1.27 eV to phonons, so the emission peaks at 3.81 eV. Of that relaxation, 0.30 eV is the correction for the cell's size, mostly for the ions' polarisation beyond it. The motion and its forces are only those within the cell. By the forces that set off that motion, the phonons' mean energy is 73 meV, and so the Huang–Rhys factor is 17. That makes the band 0.72 eV wide at half its height in the cold, and 0.76 eV at 300 K. The two states' parabolas cross 2.9 eV up, which is the classical barrier to capture without light. Any error in HSE06's gap passes into these energies. Stiff modes rule the phonons' mean energy, so the Huang–Rhys factor is a lower bound. In our one test, HSE06 put the emission of C in GaN 0.6 eV too low.", "At a charge of −2 the defect has more electrons than its kind usually holds. The extra electrons may be trapped on the host's atoms beside it, and no run shows whether they would be lower if trapped far away.", "In r²SCAN another spin lay about as low at a charge of 0. The hybrid wasn't run with that spin, so such a charge may be more stable than it seems here.", "The charge +1 is stable by only 0.10 eV, which is within this method's error, so it may not be stable at all. In such a compound of Ta, HSE06's gap may be too wide as well as too narrow, and the levels' depths err with it."]}, "run_times": {"this_property": ["Our DFT code, HSE06 single point with band energies (30 atoms, 36 k-points, bands at 3 k-points): 1.7 min on 16 vCPUs (AMD EPYC).", "Our DFT code, r²SCAN single point with band energies (30 atoms, 72 k-points, bands at 4 k-points): 19 s on 4 vCPUs (Intel Xeon 6975P-C).", "Our DFT code, r²SCAN DFPT Γ-point phonons, permittivity and Born charges with their ground state (30 atoms, 36 k-points, further k-points of its own for the field's response): 61 s on 16 vCPUs (AMD EPYC).", "pydefect, finite-size charge corrections, 33 runs: 2 to 4 s each on 4 vCPUs, summing to 82 s.", "Its runs, timed or not, include those on the perfect crystal, and the semilocal search for the defect's structures."]}}